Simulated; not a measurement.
{"formula": "AuZn3", "space_group": "P6_3/mmc", "property": "orbital make-up of the electronic states", "method": {"name": "r²SCAN, with Löwdin's projections of the states", "program": "our DFT code", "known_error": "In our tests on 61 crystals, our DFT code and VASP agreed within 0.05 eV on a centre and 1 point on a share nine times in ten, but another choice of orbitals often changes a share by 10 to 60% of itself, and typically moves a centre by 0.1 eV, or by 0.3 for an early metal's d and 0.7 for a metal's p."}, "notes": ["Our DFT code projects the states on free atoms' orbitals, made orthogonal by Löwdin's method, and our own script averages over energy, so counts and shares are approximate.", "A shell's centre is the mean energy of the middle 80% of its filled states, over all its element's atoms, and its marks are the means around their 10% and 90% points. Its count includes its share of the bonds, so a formally empty shell has one too.", "In our tests against measurement (in arXiv:1505.05245 and arXiv:2007.11150), r²SCAN put the d states of Zn and Cd 1.6 to 3.2 eV too high.", "Energies are from the Fermi level, and states are counted down to −12 eV, or −17 for Zn 3d. A shell may have gaps between its marks, so its centre is a mean and needn't be a level. Weight in a distant band can pull a mark far out, and the centre too.", "Densities of states are of both spins, and are converged to about 5%, except beside narrow peaks and in dips. Those at the Fermi level are averaged over about 0.1 eV, so beside a steep edge they take in its tail.", "These states are calculated without spin–orbit coupling, which would split Au 5d."], "caution": "Some of these results are doubtful; see the notes after them.", "structure": {"cell": {"a": 5.552, "c": 4.431}, "sites": [["Au", "2c", "1/3", "2/3", 0.25], ["Zn", "6h", 0.8348, 0.6696, 0.25]], "relaxed_in": "r²SCAN", "starting_structure": "a calculated one from the Materials Project"}, "values": {"filled_shells": {"Au 5d": {"electrons_per_atom": 9.8, "centre_eV": -5.44, "lower_mark_eV": -7.5, "upper_mark_eV": -4.2}, "Zn 3d": {"electrons_per_atom": 10.0, "centre_eV": -7.98, "lower_mark_eV": -8.6, "upper_mark_eV": -7.2}}, "states_at_the_fermi_level_per_eV_per_atom": 0.21, "mean_states_per_eV_per_atom_in_ranges_from_the_fermi_level": {"−1.5 to 0 eV": 0.26, "−0.3 to 0 eV": 0.23, "0 to 0.3 eV": 0.21, "0 to 1.5 eV": 0.19}, "shares_at_the_fermi_level_percent": {"Au 5d": 6, "Zn 3d": 2, "the rest": 93}, "states_at_the_fermi_level_per_eV_per_atom_of_its_element": {"Au 5d": 0.047, "Zn 3d": 0.005}}, "ground_state": {"method": "r²SCAN", "program": "our DFT code", "energy_above_hull_meV_per_atom": 17, "magnetic_order": "none"}, "notes_on_the_results": {"notes": ["Within 1.5 eV of the Fermi level the density of states, per eV and atom and averaged over about 0.1 eV, is highest (0.30) at the lower end of that range. Within 1.5 eV of the Fermi level it is lowest (0.16) at +1.15 eV.", "The rest of the states lies in shells that aren't named, such as most elements' outer s, or in no orbital, as between the atoms. At the Fermi level it is so large that the named shells are a poor description. Most metals' empty p shells aren't projected on, so their neighbours' counts and shares take in part of that weight.", "The remaining notes are on the crystal's structure and ground state.", "The crystal lies 17 meV per atom above another structure of this formula, a measured one (COD 1510324) in space group Pm-3n."]}, "run_times": {"this_property": ["Our DFT code, r²SCAN single point with density of states (8 atoms, 8×8×8 k-mesh, 2,940-point k-mesh for the density of states): 58 s on 4 vCPUs (Intel Xeon)."]}}